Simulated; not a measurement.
{"formula": "BaInAlF6", "space_group": "P3m1", "property": "surface energy and band edges", "of": {"face": "(1 1 -2 2)", "terminations": ["F, with InF at 0.85 Å beneath it as cut", "F, with F at 0.68 Å beneath it as cut"]}, "method": {"name": "r²SCAN on a slab", "program": "dft"}, "notes": ["The cut isn't flat, but goes round some atoms.", "The cut breaks 13.9 Ba–F (2.77 to 3.09 Å), 6.9 In–F (2.68 to 2.82 Å) and 1.4 Al–F (1.82 Å) bonds per nm², for the two new faces together.", "The slab's two sides differ, so its energy and stress are their means, and any pair of numbers is in the order of the terminations.", "The slab is bare and stoichiometric. A learned potential (PET-OMat) chose its cut.", "The remaining notes are on the crystal's structure and ground state.", "The gap of a halide in r²SCAN is typically 25 to 35% too narrow, by our tests."], "caution": "Some of these results are doubtful; see the notes after them.", "structure": {"cell": {"a": 5.639, "c": 4.739}, "sites": [["Ba", "1a", 0, 0, 0], ["In", "1b", "1/3", "2/3", 0.4555], ["Al", "1c", "2/3", "1/3", 0.6624], ["F", "3d", 0.514, 0.486, 0.8815], ["F", "3d", 0.8236, 0.1764, 0.4579]], "relaxed_in": "r²SCAN", "starting_structure": "a calculated one from the Alexandria database", "slab": {"atoms": 81, "thickness_A": 16.3, "surface_cell": {"a": 7.37, "b": 9.77, "gamma": 90.0}}}, "values": {"mean_surface_energy_J_per_m2": null, "ionisation_energy_eV": null, "electron_affinity_eV": null}, "ground_state": {"method": "r²SCAN", "program": "dft", "energy_above_hull_meV_per_atom": 50, "magnetic_order": "none"}, "notes_on_the_results": {"notes": ["Those differ slightly, which adds to the error of any difference between the runs, and can by itself fail a check.", "As cut, the slab has an electric field inside, from a polar cut or from charge that passes between its sides, and it wasn't relaxed. Another termination of this face needn't have one. Such a field tilts a slab's levels, and makes its energy depend on its thickness. So its figures are unreliable, and none is given as a value."], "on_the_method": {"known_error": "None applies, since it gives no value."}}, "run_times": {"this_property": ["The learned potential PET-OMat, first guess at the structure, which DFT may not use (9 atoms): 11 s on 4 vCPUs (AMD EPYC).", "The learned potential PET-OMat, screening and relaxations of candidate slabs, 5 runs (at most 128 atoms): from 71 s (1 face) to 6.4 min (12 faces) on 16 vCPUs, summing to 13 min.", "r²SCAN single point, 10 runs: from 24 s (54 atoms, 16 k-points, cell with vacuum) to 3.5 min (54 atoms, 100 k-points, cell with vacuum) on 16 vCPUs, summing to 12 min.", "r²SCAN single point, 6 runs: from 12 s (9 atoms, 135 k-points) to 42 s (36 atoms, 6 k-points, cell with vacuum) on 4 vCPUs (Intel Xeon), summing to 2.0 min.", "r²SCAN single point, 2 runs (45 atoms, cell with vacuum): 78 s (20 k-points) and 8.6 min (120 k-points) on 16 vCPUs (Intel Xeon).", "r²SCAN relaxation in a fixed cell, 2 runs (8 k-points, cell with vacuum): 21 s (36 atoms, 6 steps) and 51 s (54 atoms, 8 steps) on 16 vCPUs (Intel Xeon).", "r²SCAN single point with band energies (54 atoms, 15 k-points, bands at 22 k-points, cell with vacuum): 80 s on 16 vCPUs (Intel Xeon).", "r²SCAN single point with band energies, 2 runs (9 atoms, bands at 1 k-point): 7 s (48 k-points) and 8 s (80 k-points) on 4 vCPUs (Intel Xeon).", "HSE06 single point with band energies (9 atoms, 48 k-points, bands at 1 k-point): 14 s on 16 vCPUs (AMD EPYC).", "HSE06 single point (36 atoms, 6 k-points, cell with vacuum): 38 s on 16 vCPUs (AMD EPYC).", "Together these used 10 vCPU-hours.", "These runs were for 7 cuts of its faces together."]}}